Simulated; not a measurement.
{"formula": "CuMgO2", "space_group": "I4_1/amd", "property": "electric field gradients and quadrupole couplings", "method": {"name": "r²SCAN+U (U = 3 eV on Cu)", "program": "dft", "known_error": "In our tests on 74 crystals, none a known magnet or with a U, 83 quadrupole couplings lay typically 10% from the measured ones, but small ones can be far off, and in four salts with nearly degenerate d orbitals Fe's Mössbauer splittings were mostly 1.6 to 3 times too large."}, "notes": ["The gradients are for atoms at rest. Vzz is the tensor's principal value of largest size. A coupling is the size of eQVzz/h, for the isotope's tabulated quadrupole moment Q (Stone, IAEA, INDC(NDS)-0833, 2021).", "The gradients are those of the magnetic state, whose order, uneven filling of the orbitals or slight distortion can give a site a gradient or an asymmetry that the structure's symmetry forbids. Where it makes a site's atoms differ, the largest is given. An NQR line leaves out the hyperfine field of that order, which would split it.", "The remaining notes are on the crystal's structure and ground state.", "In our tests on ten oxides and oxychlorides of divalent Cu, the gap in r²SCAN with a U missed measured ones by 0.4 eV on average, and was from 1.0 too narrow to 0.4 too wide.", "r²SCAN+U can choose the wrong magnetic order, or give one to a crystal that really has none."], "caution": "The crystal's structure or ground state is in some doubt; see the notes after the results.", "structure": {"origin_choice": 2, "cell": {"a": 5.693, "c": 9.537}, "sites": [["Cu", "8c", 0, 0, 0], ["Mg", "8d", 0, 0, 0.5], ["O", "16h", 0, 0.0121, 0.7227]], "relaxed_in": "r²SCAN+U (U = 3 eV on Cu)", "starting_structure": "a calculated one from the Alexandria database"}, "values": {"sites": {"Cu": {"Vzz_1e21_V_per_m2": -12.1, "asymmetry": 0.11, "Vzz_axis": "at 88° to its shortest bond (to O)", "isotope": "63Cu", "quadrupole_coupling_size_MHz": 64.3, "highest_NQR_line_MHz": 32.2}, "Mg": {"Vzz_1e21_V_per_m2": 0.61, "asymmetry": 0.45, "isotope": "25Mg", "quadrupole_coupling_size_MHz": 2.91, "highest_NQR_line_MHz": 0.842}, "O": {"Vzz_1e21_V_per_m2": -4.05, "asymmetry": 0.23, "isotope": "17O", "quadrupole_coupling_size_MHz": 2.51, "highest_NQR_line_MHz": 0.745}}}, "ground_state": {"method": "r²SCAN+U", "program": "dft", "energy_above_hull_meV_per_atom": 31, "magnetic_order": "antiferromagnetic"}, "notes_on_the_results": {"notes": ["Among the atoms of Cu, Vzz lies along 4 different directions.", "By Löwdin's projections, Cu's d orbitals hold 9.31 electrons, and dxy + dx²−y² − (dxz + dyz)/2 − dz² is −0.62, with z along the axis of Vzz. These counts move charge from anions to cations, so they compare only between sites with like neighbours, and to about 0.03 electron. A positive imbalance makes Vzz more positive, but uneven p orbitals, which aren't counted, often outweigh it.", "The remaining notes are on the crystal's structure and ground state.", "The electrons with a U may settle in several states, and this is the lowest that a search found in this cell."]}, "run_times": {"this_property": ["r²SCAN+U single point with electric field gradients (16 atoms, 245 k-points, spin-polarised): 18 s on 16 vCPUs (AMD EPYC).", "r²SCAN+U single point (16 atoms, 245 k-points, spin-polarised): 27 s on 16 vCPUs (AMD EPYC).", "Together these used 12 vCPU-minutes."]}}